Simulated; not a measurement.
{"formula": "C3H5N5", "space_group": "P2_1/c", "property": "band gap", "method": {"name": "HSE06, without phonons or spin–orbit coupling, but for the values that name the coupling", "program": "dft", "known_error": "In our tests on crystals of molecules or rare-gas atoms, HSE06's gap was 2 to 4.6 eV narrower than our G₀W₀'s and 3.8 narrower than one measured band gap, though 0.3 above one edge of absorption."}, "caution": "The crystal's structure or ground state is in some doubt; see the notes after the results.", "values": {"band_gap_eV": 4.93, "gap_type": "direct", "valence_top_at": "Γ", "conduction_bottom_at": "Γ", "least_direct_gap_eV": 4.93, "band_gap_with_spin_orbit_eV": 4.93}, "structure": {"cell": {"a": 7.07, "b": 6.71, "c": 10.103, "beta": 111.02}, "sites": [["C", "4e", 0.1444, 0.1107, 0.337], ["C", "4e", 0.2457, 0.1992, 0.9206], ["C", "4e", 0.3333, 0.0384, 0.5731], ["H", "4e", -0.018, 0.1284, 0.2826], ["H", "4e", 0.1328, 0.1048, 0.9401], ["H", "4e", 0.2134, 0.0602, 0.2619], ["H", "4e", 0.3243, 0.1135, 0.8644], ["H", "4e", 0.4548, 0.1849, 0.1432], ["N", "4e", 0.1542, 0.7223, 0.9714], ["N", "4e", 0.1915, 0.5299, 0.9543], ["N", "4e", 0.2662, 0.7345, 0.6004], ["N", "4e", 0.3819, 0.6061, 0.1691], ["N", "4e", 0.3919, 0.2245, 0.5566]], "relaxed_in": "r²SCAN+rVV10", "starting_structure": "a measured one from the Crystallography Open Database"}, "ground_state": {"method": "r²SCAN+rVV10", "program": "dft", "energy_above_hull_meV_per_atom": 299, "band_gap_eV": 3.83, "magnetic_order": "none"}, "notes_on_the_results": {"notes": ["Spin–orbit coupling doesn't change the gap in r²SCAN on this structure, and so is taken not to change HSE06's.", "The remaining notes are on the crystal's structure and ground state.", "Its volume ends 8% smaller than in the measured structure from which it began. The calculation leaves out thermal and zero-point expansion.", "Another structure of this formula, a measured one (COD 2214190) in space group P2_1/c too, made of separate C₃H₅N₅ molecules whose atoms are bonded differently, lies 251 meV per atom below the crystal."]}, "run_times": {"this_property": ["HSE06 single point with band energies (52 atoms, 12 k-points, bands at 6 k-points): 24 s on 16 vCPUs (AMD EPYC).", "r²SCAN single point, 2 runs (52 atoms): 7 s (24 k-points) and 11 s (90 k-points) on 16 vCPUs (AMD EPYC).", "r²SCAN single point with band energies, 2 runs (52 atoms, 24 k-points): 7 s (bands at 5 k-points) and 57 s (bands at 73 k-points) on 16 vCPUs.", "r²SCAN+SOC single point with band energies (52 atoms, 24 k-points, with a search for the band edges over many further k-points): 19 s on 16 vCPUs (AMD EPYC).", "Together these used 33 vCPU-minutes.", "Of these, the runs added for a study of the band edges with spin–orbit coupling (methods run: r²SCAN, r²SCAN+SOC) used 27 vCPU-minutes.", "A calculation may also rest on runs that weren't added for it."]}}